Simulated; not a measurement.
{"formula": "BaSrTi2N4", "space_group": "P4mm", "property": "Bader charges", "method": {"name": "r²SCAN, with Bader's analysis of the density", "program": "our DFT code", "known_error": "In our tests on over 100 crystals, our DFT code's and VASP's mean charges of an element differed by 0.01 e in the median, and by about 0.3 e at most, in perchlorates, where our DFT code's match a calculation with all the electrons."}, "notes": ["Sites are numbered by element in the order of the structure's list, and are given only where an element's atoms differ by 0.05 e or more.", "A Bader charge is not an oxidation state: in a salt it's usually smaller, and in an alloy it also counts how the atoms share the space.", "Our own script averages the atoms' charges, and gives any maximum of the density on a bond between two like atoms of a non-metal or metalloid to those atoms.", "The remaining notes are on the crystal's structure and ground state.", "The gap in r²SCAN is typically 20 to 30% too narrow, by our tests."], "structure": {"cell": {"a": 3.935, "c": 7.887}, "sites": [["Ba", "1a", 0, 0, 0], ["Sr", "1b", 0.5, 0.5, 0.3329], ["Ti", "1a", 0, 0, 0.5777], ["Ti", "1b", 0.5, 0.5, 0.743], ["N", "1a", 0, 0, 0.3464], ["N", "1b", 0.5, 0.5, 0.973], ["N", "2c", 0.5, 0, 0.6579]], "relaxed_in": "r²SCAN", "starting_structure": "a calculated one from the Open Quantum Materials Database"}, "values": {"mean_charges_e": {"Ba": 1.38, "Sr": 1.5, "Ti": 1.96, "N": -1.7}, "charges_of_unlike_sites_e": {"N1": -1.72, "N2": -1.66, "N3": -1.71}, "mean_basin_volumes_Å3": {"Ba": 23.7, "Sr": 18.2, "Ti": 8.0, "N": 16.1}}, "ground_state": {"method": "r²SCAN", "program": "our DFT code", "energy_above_hull_meV_per_atom": 14, "magnetic_order": "none"}, "run_times": {"this_property": ["Our DFT code, r²SCAN single point with Bader charges (8 atoms, 294 k-points): 12 s on 4 vCPUs (AMD EPYC)."]}}